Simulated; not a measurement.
{"formula": "SrCoO3", "space_group": "Pna2_1", "property": "magnetic ground state among collinear orders", "method": {"name": "r²SCAN+U (U = 2.3 eV on Co)", "program": "dft", "known_error": "On oxides and halides with a U in our tests, it told rightly whether a magnet has a net moment or is an antiferromagnet in 158 of 184, missed measured ordered moments by 0.3 μB on average, and gave an order to 10 of 11 that really have none. Its competing phases and elements may have used one too. Put on one zero, their energies agreed within 0.13 meV per atom in nine of ten, but about one magnetic run in fifty ended in another state."}, "notes": ["The moments are spins alone, and a site's is that within a sphere whose radius is about 0.4 of its atom's shortest bond.", "In our tests on oxides, the gap in r²SCAN with a U missed measured ones by 0.5 eV on average, and was about as often too wide as too narrow.", "With a U, an order of the d orbitals can distort a crystal far more than it really does."], "caution": "Some of these results are doubtful; see the notes after them.", "structure": {"cell": {"a": 4.849, "b": 9.239, "c": 5.43}, "sites": [["Sr", "4a", 0.2473, 0.085, 0], ["Co", "4a", 0.098, 0.7496, 0.0015], ["O", "4a", 0.1399, 0.3273, 0.2744], ["O", "4a", 0.1477, 0.0957, 0.5021], ["O", "4a", 0.159, 0.3273, 0.7287]], "relaxed_in": "r²SCAN+U (U = 2.3 eV on Co)", "starting_structure": "a guess, made by putting other elements into another crystal's structure, and relaxing or resizing it with learned potentials"}, "values": {"magnetic_order": "antiferromagnetic", "kind_of_order_is_decided_in_this_method": false, "net_moment_μB_per_formula_unit": 0.0, "site_moments_μB": {"Co": [0.93, -0.93]}, "list_of_orders": [{"order": "spins opposed in none of the Co–Co pairs at 2.40 Å, 3/4 at 5.43 Å and half at 5.47 Å", "energy_meV_per_magnetic_atom": -0.7}, {"order": "parallel spins", "energy_meV_per_magnetic_atom": 0}, {"order": "the ground state's order (spins opposed in none of the Co–Co pairs at 2.40 Å, half at 5.43 Å and all at 5.47 Å)", "energy_meV_per_magnetic_atom": 0.1}, {"order": "spins opposed in half of the Co–Co pairs at 2.40 Å, 1/4 at 5.43 Å and half at 5.47 Å", "energy_meV_per_magnetic_atom": 13.1}, {"order": "spins opposed in all of the Co–Co pairs at 2.40 Å, 3/4 at 5.43 Å and half at 5.47 Å", "energy_meV_per_magnetic_atom": 26}]}, "measured": ["Measured on SrCoO3 (Pm-3m): net moment 0.5 μB/atom (on a bulk sample).", "Measured on SrCoO3 (cubic perovskite, Pm-3m): saturation moment per atom 0.5 μB."], "ground_state": {"method": "r²SCAN+U", "program": "dft", "energy_above_hull_meV_per_atom": 1}, "notes_on_the_results": {"notes": ["The lowest orders lie so close that the rougher and the final runs rank them differently, so the kind of order isn't decided.", "By their coarse meshes of k-points, the list's energies can be several meV off.", "The crystal's structure is within 0.1 Å of space group Pnma.", "The crystal's relaxation began in space group Pnma with 20 atoms in the primitive cell, and didn't keep that symmetry.", "Spins are parallel out to 4.85 Å, and opposed in 2/3 of the Co–Co pairs at 5.44 Å and in all at 5.56 Å. The spins form alternating (010) layers, 4.6 Å apart.", "This is the lowest state found from 17 collinear starts. The list's distances and energies, per Co, are from rougher runs with fewer k-points, on the structure to which parallel spins first relaxed. With the two compared states relaxed and with the full k-points, this state lies 0.6 meV per Co below parallel spins. The order that is lowest in the list ends 9.9 meV per Co above this one. It seems to lack the change of structure that this one has. So that difference may be no coupling of the spins, and the pattern of the opposed spins is in doubt. The list leaves out further states, from +17.3 up.", "Parallel spins gain 10.0 meV per Co by a distortion that changes the crystal's symmetry, to which an opposed order led, and the comparison allows for that.", "The electrons with a U may settle in several states, and this is the lowest that a search found in this cell. The orbitals with a U have less symmetry than the starting structure, and the atoms were free to follow. A run that starts from free atoms' orbitals, with high parallel spins, ends instead in another insulating state. That lies 7 meV per atom above the lowest state that a search of the orbitals finds, with both on a starting guess that a learned potential had relaxed and DFT hadn't."]}}